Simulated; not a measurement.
{"formula": "BaLaCuTeSeS", "space_group": "Pnma", "property": "effective masses", "method": {"name": "r²SCAN+rVV10 without spin–orbit coupling or phonons, as the bare bands' conductivity masses, averaged over each edge's carriers at 300 K", "program": "The DFT code and BoltzTraP2 26.3.1", "known_error": "In our tests against HSE06 with spin–orbit coupling, r²SCAN's mean masses were 8% off for the electrons of 12 semiconductors and 13% off for the holes of nine, which were mostly too light."}, "notes": ["A carrier's mass is the harmonic mean over directions.", "The distance to the next band is the least at one k-point, among the states within 0.1 eV of the edge.", "Spin–orbit coupling on its heavy atoms can change the masses markedly.", "The remaining notes are on the crystal's structure and ground state.", "r²SCAN+rVV10 puts Cu's and Ag's filled d levels too high, so such a compound's gap is typically 0.6 to 1.1 eV too narrow, and can close."], "caution": "The crystal's structure or ground state is in some doubt; see the notes after the results.", "values": {"electron_mass_mₑ": 0.68, "electron_masses_by_direction_mₑ": {"along b": 0.38, "along a": 0.88, "along c": 1.6}, "electron_density_of_states_mass_mₑ": 0.85, "effective_density_of_conduction_states_at_300_K_per_cm3": 2e+19, "conduction_bottom_at": "Γ", "distance_to_the_next_conduction_band_eV": 0.23, "hole_mass_mₑ": 1.3, "hole_masses_by_direction_mₑ": {"along c": 0.79, "along a": 1.9, "along b": 2.1}, "hole_density_of_states_mass_mₑ": 1.2, "effective_density_of_valence_states_at_300_K_per_cm3": 3.4e+19, "valence_top_at": "Γ", "distance_to_the_next_valence_band_eV": 0.01}, "structure": {"cell": {"a": 11.739, "b": 4.419, "c": 12.451}, "sites": [["Ba", "4c", 0.208, 0.25, 0.0163], ["La", "4c", 0.0135, 0.25, 0.6866], ["Cu", "4c", 0.2452, 0.25, 0.2874], ["Te", "4c", 0.4494, 0.25, 0.3663], ["Se", "4c", 0.1028, 0.25, 0.4359], ["S", "4c", 0.2715, 0.25, 0.706]], "relaxed_in": "r²SCAN+rVV10", "starting_structure": "a calculated one from the Open Quantum Materials Database"}, "ground_state": {"method": "r²SCAN+rVV10", "program": "dft", "energy_above_hull_meV_per_atom": 70, "magnetic_order": "none"}, "notes_on_the_results": {"notes": ["The remaining notes are on the crystal's structure and ground state.", "Started from a learned potential's guess instead, DFT relaxes the crystal into another form, with space group Pnma and 27.81 Å³ per atom, which is 42 meV per atom lower, and which the energy above the hull doesn't count."]}, "run_times": {"this_property": ["r²SCAN+rVV10 single point with band energies, 6 runs (24 atoms, 20 k-points): from 14 s (bands at 24 k-points) to 67 s (bands at 320 k-points) on 16 vCPUs (AMD EPYC), summing to 4.0 min.", "BoltzTraP2, band interpolation and Boltzmann transport (24 atoms, 12 bands, 357 irreducible k-points): 10 s on 4 vCPUs (AMD EPYC).", "Together these used 65 vCPU-minutes."]}}